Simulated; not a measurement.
{"material": "amorphous SiO₂/largely crystalline HfO₂ with an oxide layer of 75% Sn and 25% Li", "family": "dipole layers between amorphous silica and largely crystalline hafnia", "design": {"dopant": "Sn", "codopant": "Li", "share": 25}, "added_cations_1e14_per_cm2": {"Li": 1.81, "Sn": 5.44}, "method": "Learned potentials made this structure. NEP89 quenched the two films, and PET-MAD relaxed them, and then, with every mass set to 25 u, melted the middle of the stack at 5000 K, held it at 3200 K for 4.5 ps, cooled it to 1400 K in 9 ps and then to 100 K, and relaxed it. r²SCAN at 500 eV (PAW, Γ point, dipole correction) then relaxed it for up to 12 steps, towards 0.12 eV/Å. Atoms tagged 0 stayed where the potentials put them, and those tagged 2 moved as one body. The undoped stacks' and crystalline oxides' values were calculated beforehand in the DFT code, with the same PAW files. A threshold shift is the vacuum step of a blank, which is the same stack with a layer of HfO₂, less this stack's.", "check_against_measurements": "This method missed its check: for six elements, differences between mean shifts were 0.32 V off, where 0.25 was allowed and predicting no change gives 0.44. That supports a large change's direction, and not its size. The other quantities are unchecked. No measured shift was compared for Li. No measured shift was compared for Sn.", "limits": "There is no silicon channel, gate metal or fixed charge, and the layer was put at the interface by hand. The potentials have no explicit long-range electrostatics. PET-MAD's energies favour large dipoles more than r²SCAN's do, so it probably exaggerates differences between layers. The slab's free faces can set its gap. The melt's height is fixed by an assumed volume for each oxide, which the added thickness mostly repeats.", "note": "This is one small glass. Its step scatters from glass to glass by 0.6 to 1.2 V, depending on the layer, so only the mean of many is a prediction. A state's shares are as the DFT code divides it among the atoms, and another division would give other shares.", "zero_of_the_shifts": "The blank only adds HfO₂ to HfO₂, which should shift nothing, yet its vacuum step lies 0.26 ± 0.05 V from that of the stack with no layer, for an unknown cause. So the zero of these shifts is unsure by about that much, and those from the blank were mostly more negative than the measured ones.", "threshold_shift_of_all_cells_V": {"mean": -0.307, "standard_error": 0.076, "cells": 122, "mean_from_the_stack_with_no_layer": -0.059}, "r2SCAN": {"vacuum_step_hafnia_less_silica_eV": 0.36, "slab_gap_eV": 1.856, "highest_filled_state_shares": {"O": 0.95, "Si": 0.0, "Hf": 0.05, "Sn": 0.0, "Li": 0.0}, "lowest_empty_state_shares": {"O": 0.56, "Si": 0.03, "Hf": 0.03, "Sn": 0.38, "Li": 0.01}, "threshold_shift_V": -2.062, "largest_force_left_eV_per_angstrom": 0.061, "dopants": {"Li": {"effective_coordination_number": 2.56, "oxygen_bond_angstrom": 2.007, "share_of_its_oxygens_on_Si": 0.6, "share_of_its_oxygens_on_Hf": 0.4}, "Sn": {"effective_coordination_number": 4.78, "oxygen_bond_angstrom": 2.033, "share_of_its_oxygens_on_Si": 0.33, "share_of_its_oxygens_on_Hf": 0.7}}, "Si_O_Si_bridges": 41, "oxygens_on_one_Si": 14, "O_O_bonds": 0}, "structure_from_the_learned_potentials": {"cell_angstrom": [10.5, 10.5, 29.0], "elements": "O O O O O Si Si Si Si O Si Si O O O O O O O O Si Si O O Si Si O O O O Si O O Si Si O O Si O O Si Si Si Si O Si O O O O O O Si Si O O O Si O O O O O Si O O O O O Si O O Hf O Hf Hf Hf Hf O O O O O O O O O O O Hf O O O O O O O O O O O O O O Hf Hf Hf O O O O O Hf Hf Hf O O O O O Hf Hf Hf Hf Hf Hf O Hf O Hf Hf O O O O O Hf Hf O O Hf O O O O O Sn O O Sn O Li O O O O Sn Sn O O O O Li Sn Sn", "tags": "011010011110010011100101011000111100001111111011100001110000000000111001221111211121211221222121121212211212212121211212122122221122111121222112111111111111111111111", "positions_angstrom": [[1.5, 6.109, 8.713], [2.847, 0.155, 14.692], [0.427, 1.037, 13.738], [9.453, 1.032, 5.386], [9.448, 7.096, 15.349], [4.208, 8.184, 6.392], [9.647, 2.476, 6.181], [10.354, 7.013, 14.005], [0.732, 10.327, 10.079], [3.86, 8.318, 13.214], [7.196, 4.565, 9.669], [3.072, 6.487, 8.58], [7.533, 4.379, 8.083], [9.901, 1.965, 16.709], [8.498, 3.562, 5.768], [2.8, 2.696, 7.706], [1.874, 1.009, 9.8], [0.266, 4.444, 11.672], [5.276, 6.423, 12.185], [9.347, 2.106, 7.744], [7.524, 4.675, 6.496], [9.698, 5.623, 11.394], [7.769, 8.031, 7.825], [9.342, 3.481, 13.896], [6.704, 9.218, 7.855], [0.391, 7.3, 9.01], [0.492, 10.101, 15.962], [3.265, 4.152, 5.621], [8.193, 6.123, 6.112], [9.105, 8.671, 5.585], [7.94, 2.747, 14.042], [4.888, 2.319, 12.263], [9.694, 0.412, 9.788], [6.33, 2.173, 11.469], [9.963, 10.041, 5.898], [0.976, 9.902, 5.378], [5.645, 8.907, 6.67], [2.952, 1.328, 8.57], [6.3, 0.684, 10.838], [7.945, 9.486, 15.749], [4.781, 5.798, 10.808], [5.331, 7.545, 13.362], [0.092, 10.038, 13.112], [3.689, 3.476, 12.327], [10.116, 6.755, 10.292], [2.338, 2.895, 6.149], [7.502, 2.186, 12.553], [3.657, 6.782, 10.101], [6.014, 5.667, 9.782], [3.351, 7.867, 7.745], [0.69, 3.065, 6.017], [9.98, 10.101, 7.52], [4.397, 5.188, 6.259], [5.15, 10.385, 10.03], [5.863, 9.155, 9.267], [4.019, 4.385, 11.014], [5.934, 4.643, 6.056], [2.359, 10.478, 5.994], [3.961, 5.355, 7.828], [3.424, 9.337, 5.572], [2.252, 0.192, 7.626], [2.692, 1.472, 5.399], [4.458, 0.77, 8.834], [8.807, 7.499, 6.718], [10.143, 7.243, 7.581], [4.354, 6.725, 5.644], [0.967, 8.802, 9.419], [8.373, 4.966, 10.688], [6.572, 3.172, 10.239], [9.003, 0.622, 8.302], [7.481, 0.161, 7.872], [0.902, 10.018, 11.675], [3.925, 5.059, 23.193], [5.075, 3.308, 23.618], [8.363, 7.83, 16.851], [8.338, 0.722, 16.962], [2.097, 8.916, 16.071], [5.863, 3.702, 16.349], [10.324, 3.318, 23.622], [2.751, 6.939, 15.908], [4.04, 9.836, 19.423], [1.277, 2.866, 20.009], [2.632, 3.316, 23.568], [4.144, 7.233, 18.739], [5.395, 5.06, 21.804], [1.25, 10.105, 19.874], [8.96, 7.015, 18.659], [5.394, 8.561, 21.801], [10.321, 10.317, 23.616], [2.577, 5.03, 15.092], [7.879, 10.316, 23.567], [7.921, 8.565, 21.61], [5.396, 1.563, 21.799], [9.447, 6.544, 12.727], [2.63, 10.313, 23.564], [1.121, 7.118, 20.02], [9.254, 4.322, 18.803], [2.674, 1.568, 21.609], [4.186, 8.904, 16.361], [2.672, 8.567, 21.604], [6.196, 0.092, 17.655], [5.072, 10.312, 23.614], [5.069, 6.81, 23.616], [1.51, 3.28, 14.951], [2.68, 8.392, 19.456], [1.26, 10.318, 22.091], [2.649, 1.394, 19.248], [7.923, 5.064, 21.612], [10.32, 6.814, 23.618], [1.054, 5.944, 14.142], [7.878, 6.818, 23.567], [2.728, 0.295, 17.203], [6.513, 3.312, 22.092], [10.194, 2.681, 18.693], [1.263, 3.318, 22.093], [6.501, 6.873, 19.989], [4.459, 2.068, 19.034], [7.924, 1.567, 21.611], [6.64, 10.297, 20.051], [7.882, 3.315, 23.569], [4.775, 6.876, 16.683], [3.922, 8.561, 23.19], [9.173, 8.565, 23.195], [6.474, 1.689, 19.236], [6.509, 6.812, 22.092], [9.176, 5.064, 23.196], [2.628, 6.817, 23.56], [3.928, 1.562, 23.192], [7.018, 2.414, 17.347], [1.282, 1.407, 15.972], [6.511, 10.313, 22.092], [0.144, 8.567, 21.805], [4.153, 4.914, 16.432], [6.62, 3.587, 19.94], [6.843, 3.741, 14.651], [5.55, 0.226, 14.351], [9.176, 1.567, 23.196], [5.778, 8.743, 19.166], [0.146, 1.57, 21.805], [2.674, 5.062, 21.607], [1.258, 6.816, 22.089], [1.588, 2.357, 17.745], [4.502, 2.278, 16.019], [0.144, 5.066, 21.803], [6.552, 5.338, 17.484], [3.702, 4.473, 13.591], [0.594, 3.066, 13.116], [5.561, 6.91, 14.814], [6.474, 8.616, 12.935], [7.625, 5.317, 19.276], [4.017, 9.989, 11.153], [3.061, 8.231, 11.34], [2.35, 2.593, 12.27], [0.576, 8.563, 13.803], [9.114, 9.425, 17.946], [9.018, 9.909, 12.819], [4.639, 0.372, 16.373], [4.019, 10.329, 13.149], [7.976, 1.331, 14.885], [6.445, 7.937, 17.429], [1.393, 8.38, 17.868], [8.668, 1.375, 18.92], [4.132, 5.09, 20.22], [7.43, 10.04, 13.932], [10.277, 8.471, 19.302]]}, "structure_after_r2SCAN": {"cell_angstrom": [10.5, 10.5, 29.0], "elements": "O O O O O Si Si Si Si O Si Si O O O O O O O O Si Si O O Si Si O O O O Si O O Si Si O O Si O O Si Si Si Si O Si O O O O O O Si Si O O O Si O O O O O Si O O O O O Si O O Hf O Hf Hf Hf Hf O O O O O O O O O O O Hf O O O O O O O O O O O O O O Hf Hf Hf O O O O O Hf Hf Hf O O O O O Hf Hf Hf Hf Hf Hf O Hf O Hf Hf O O O O O Hf Hf O O Hf O O O O O Sn O O Sn O Li O O O O Sn Sn O O O O Li Sn Sn", "tags": "011010011110010011100101011000111100001111111011100001110000000000111001221111211121211221222121121212211212212121211212122122221122111121222112111111111111111111111", "positions_angstrom": [[1.5, 6.109, 8.713], [2.707, 0.12, 14.5], [0.323, 1.091, 13.627], [9.453, 1.032, 5.386], [9.382, 7.092, 15.261], [4.208, 8.184, 6.392], [9.647, 2.476, 6.181], [10.266, 7.02, 13.914], [0.733, 10.324, 10.07], [3.838, 8.242, 13.106], [7.126, 4.554, 9.641], [3.072, 6.487, 8.58], [7.533, 4.379, 8.083], [9.827, 2.008, 16.555], [8.498, 3.562, 5.768], [2.8, 2.696, 7.706], [1.867, 1.009, 9.785], [0.186, 4.453, 11.571], [5.319, 6.35, 12.137], [9.347, 2.106, 7.744], [7.524, 4.675, 6.496], [9.608, 5.629, 11.339], [7.769, 8.031, 7.825], [9.267, 3.54, 13.807], [6.704, 9.218, 7.855], [0.386, 7.295, 9.006], [0.398, 10.137, 15.8], [3.265, 4.152, 5.621], [8.193, 6.123, 6.112], [9.105, 8.671, 5.585], [7.863, 2.803, 13.936], [4.801, 2.346, 12.16], [9.697, 0.412, 9.779], [6.245, 2.188, 11.401], [9.963, 10.041, 5.898], [0.976, 9.902, 5.378], [5.645, 8.907, 6.67], [2.952, 1.328, 8.57], [6.252, 0.663, 10.846], [7.901, 9.514, 15.604], [4.755, 5.793, 10.764], [5.322, 7.499, 13.289], [0.03, 10.059, 13.058], [3.603, 3.498, 12.225], [10.044, 6.748, 10.234], [2.338, 2.895, 6.149], [7.444, 2.273, 12.437], [3.644, 6.811, 10.091], [5.96, 5.67, 9.705], [3.351, 7.867, 7.745], [0.69, 3.065, 6.017], [9.98, 10.101, 7.52], [4.397, 5.188, 6.259], [5.126, 10.355, 10.017], [5.859, 9.139, 9.254], [3.946, 4.402, 10.91], [5.934, 4.643, 6.056], [2.359, 10.478, 5.994], [3.961, 5.355, 7.828], [3.424, 9.337, 5.572], [2.252, 0.192, 7.626], [2.692, 1.472, 5.399], [4.458, 0.77, 8.834], [8.807, 7.499, 6.718], [10.143, 7.243, 7.581], [4.354, 6.725, 5.644], [0.969, 8.792, 9.416], [8.277, 4.958, 10.675], [6.478, 3.149, 10.137], [9.003, 0.622, 8.302], [7.481, 0.161, 7.872], [0.906, 10.013, 11.656], [3.808, 5.13, 23.02], [4.958, 3.379, 23.445], [8.255, 7.859, 16.72], [8.277, 0.762, 16.813], [2.006, 8.932, 15.918], [5.732, 3.712, 16.213], [10.208, 3.389, 23.449], [2.67, 6.957, 15.769], [3.941, 9.9, 19.251], [1.17, 2.95, 19.834], [2.516, 3.387, 23.396], [4.038, 7.286, 18.61], [5.279, 5.13, 21.631], [1.151, 10.18, 19.698], [8.86, 7.076, 18.513], [5.278, 8.632, 21.629], [10.205, 10.388, 23.444], [2.492, 5.061, 14.974], [7.763, 10.386, 23.395], [7.805, 8.636, 21.437], [5.28, 1.634, 21.626], [9.338, 6.558, 12.65], [2.514, 10.384, 23.392], [1.019, 7.175, 19.85], [9.133, 4.386, 18.602], [2.558, 1.639, 21.437], [4.101, 8.927, 16.196], [2.556, 8.638, 21.432], [6.132, 0.105, 17.512], [4.956, 10.383, 23.442], [4.953, 6.881, 23.444], [1.432, 3.312, 14.83], [2.58, 8.465, 19.306], [1.144, 10.389, 21.919], [2.554, 1.459, 19.1], [7.807, 5.135, 21.44], [10.204, 6.885, 23.445], [0.972, 5.957, 13.998], [7.762, 6.889, 23.395], [2.633, 0.32, 17.036], [6.397, 3.383, 21.92], [10.108, 2.756, 18.518], [1.147, 3.389, 21.921], [6.397, 6.929, 19.82], [4.373, 2.094, 18.813], [7.808, 1.638, 21.438], [6.537, 10.358, 19.888], [7.766, 3.386, 23.396], [4.682, 6.876, 16.596], [3.806, 8.632, 23.018], [9.057, 8.636, 23.023], [6.4, 1.74, 19.088], [6.393, 6.882, 21.92], [9.06, 5.135, 23.024], [2.512, 6.888, 23.388], [3.812, 1.632, 23.02], [6.901, 2.434, 17.177], [1.206, 1.438, 15.831], [6.395, 10.384, 21.919], [0.028, 8.638, 21.633], [4.021, 4.914, 16.326], [6.51, 3.641, 19.773], [6.751, 3.783, 14.541], [5.484, 0.229, 14.205], [9.06, 1.638, 23.024], [5.686, 8.802, 19.024], [0.03, 1.641, 21.633], [2.557, 5.132, 21.435], [1.142, 6.886, 21.916], [1.516, 2.408, 17.586], [4.4, 2.265, 15.804], [0.028, 5.137, 21.631], [6.375, 5.355, 17.367], [3.631, 4.504, 13.479], [0.51, 3.101, 13.023], [5.527, 6.879, 14.744], [6.446, 8.588, 12.862], [7.508, 5.362, 19.133], [3.963, 9.94, 11.082], [2.962, 8.196, 11.314], [2.254, 2.642, 12.151], [0.494, 8.56, 13.721], [9.008, 9.471, 17.808], [8.966, 9.934, 12.7], [4.561, 0.391, 16.286], [3.95, 10.248, 13.069], [7.896, 1.367, 14.743], [6.351, 7.958, 17.292], [1.297, 8.423, 17.706], [8.58, 1.447, 18.753], [3.997, 5.217, 20.069], [7.37, 10.066, 13.803], [10.188, 8.526, 19.141]]}, "run_times": ["melt and quench of 2 cells with the learned potential PET-MAD, 64 runs (165 atoms): 2,043 to 7,352 s each on 4 vCPUs (AMD EPYC, Intel Xeon).", "r²SCAN relaxation, 126 runs (165 atoms): 115 to 735 s each on 16 vCPUs (AMD EPYC, Intel Xeon).", "HSE06 single point, 3 runs (165 atoms): 440 to 572 s each on 16 vCPUs (AMD EPYC)."]}